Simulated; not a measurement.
{"formula": "Zr2CoP", "space_group": "P2_1/m", "property": "phonon-limited electrical resistivity", "method": {"name": "An attempt at harmonic phonons and their coupling to each spin's electrons by linear response in PBEsol, without spin–orbit coupling", "program": "dft", "known_error": "It leaves out magnons and disorder of the spins, and in our tests it gave 0.24 to 0.79 times the measured resistivities of seven magnets that are ordered at 300 K, and Fe's current a polarisation of 21%, against 77% measured in a film (arXiv:2412.20531)."}, "notes": ["It's in PBEsol since we don't run r²SCAN's linear response on magnets.", "The remaining notes are on the crystal's structure and ground state.", "r²SCAN puts the magnetic metals Cr, Fe and Co too low in energy beside many of their compounds, so one that has been made can seem unstable, most of all where that element is among its competing phases."], "caution": "The crystal's structure or ground state is in some doubt; see the notes after the results.", "structure": {"cell": {"a": 5.245, "b": 3.634, "c": 7.455, "beta": 109.98}, "sites": [["Zr", "2e", 0.2051, 0.25, 0.42], ["Zr", "2e", 0.7247, 0.25, 0.936], ["Co", "2e", 0.1414, 0.25, 0.7889], ["P", "2e", 0.6408, 0.25, 0.2888]], "relaxed_in": "r²SCAN", "starting_structure": "a calculated one from the Materials Project"}, "values": {"resistivity_300K_microohm_cm": null}, "ground_state": {"method": "r²SCAN", "program": "dft", "energy_above_hull_meV_per_atom": 12, "magnetic_order": "antiferromagnetic"}, "notes_on_the_results": {"notes": ["No value is given. PBEsol loses its moments, so the response would be of another state than the ground state's. Either state may be the real one.", "The remaining notes are on the crystal's structure and ground state.", "DFT often gives a metal weak moments that the real one lacks, so this one's may not be real."]}, "run_times": {"this_property": ["PBEsol single point (16 atoms, 48 k-points, spin-polarised): 16 s on 4 vCPUs (AMD EPYC).", "PBEsol single point (16 atoms, 336 k-points, spin-polarised): 33 s on 16 vCPUs (AMD EPYC).", "PBEsol relaxation, 2 runs (16 atoms): 29 s (168 k-points, 7 steps) and 39 s (336 k-points, 4 steps) on 16 vCPUs (AMD EPYC).", "Together these used 28 vCPU-minutes."]}}